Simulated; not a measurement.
{"formula": "CoRh3Sb4", "space_group": "Pm", "property": "Bader charges", "method": {"name": "r²SCAN, with Bader's analysis of the density", "program": "our DFT code", "known_error": "In our tests on over 100 crystals, our DFT code's and VASP's mean charges of an element differed by 0.01 e in the median, and by about 0.3 e at most, in perchlorates, where our DFT code's match a calculation with all the electrons."}, "notes": ["Sites are numbered by element in the order of the structure's list, and are given only where an element's atoms differ by 0.05 e or more.", "A Bader charge is not an oxidation state: in a salt it's usually smaller, and in an alloy it also counts how the atoms share the space.", "Our own script averages the atoms' charges, and gives any maximum of the density on a bond between two like atoms of a non-metal or metalloid to those atoms.", "Electrons between the atoms, as in an electride, count as an atom's unless the density has a maximum there.", "The values leave out spin–orbit coupling.", "The remaining notes are on the crystal's structure and ground state.", "r²SCAN puts the magnetic metals Cr, Fe and Co too low in energy beside many of their compounds, so one that has been made can seem unstable, most of all where that element is among its competing phases."], "caution": "The crystal's structure or ground state is in some doubt; see the notes after the results.", "values": {"mean_charges_e": {"Co": -0.04, "Rh": -0.51, "Sb": 0.4}, "charges_of_unlike_sites_e": {"Rh1": -0.55, "Rh2": -0.47, "Rh3": -0.52, "Sb1": 0.44, "Sb2": 0.44, "Sb3": 0.36, "Sb4": 0.34}, "mean_basin_volumes_Å3": {"Co": 12.9, "Rh": 17.9, "Sb": 20.6}}, "structure": {"cell": {"a": 5.531, "b": 3.943, "c": 6.825, "beta": 90.12}, "sites": [["Co", "1a", 0, 0, 0], ["Rh", "1a", 0.4996, 0, 0.0196], ["Rh", "1b", 0.4927, 0.5, 0.4943], ["Rh", "1b", 0.9919, 0.5, 0.5223], ["Sb", "1a", 0.2256, 0, 0.3379], ["Sb", "1a", 0.7332, 0, 0.6807], ["Sb", "1b", 0.2504, 0.5, 0.8472], ["Sb", "1b", 0.7727, 0.5, 0.1699]], "relaxed_in": "r²SCAN", "starting_structure": "a calculated one from the Open Quantum Materials Database"}, "ground_state": {"method": "r²SCAN", "program": "our DFT code", "energy_above_hull_meV_per_atom": 67, "magnetic_order": "antiferromagnetic"}, "notes_on_the_results": {"notes": ["The remaining notes are on the crystal's structure and ground state.", "Only some starts reach its moments, and DFT often gives such a metal moments that the real one lacks, so this one's may not be real."]}, "run_times": {"this_property": ["Our DFT code, r²SCAN single point with Bader charges (16 atoms, 384 k-points, spin-polarised): 2.7 min on 16 vCPUs (AMD EPYC)."]}}